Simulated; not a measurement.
{"formula": "V2MnB2", "space_group": "Immm", "property": "altermagnetism and spin splitting", "method": {"name": "r²SCAN", "program": "dft", "known_error": "Its classing of a given order agreed with a second analysis for all 137 antiferromagnets in our tests, so it is as sure as the calculated order and structure."}, "notes": ["The remaining notes are on the crystal's structure and ground state.", "r²SCAN can give a metal moments that are too large, or that the real one lacks, and can choose the wrong order."], "structure": {"cell": {"a": 3.086, "b": 4.574, "c": 6.766}, "sites": [["V", "4i", 0, 0, 0.2907], ["Mn", "2b", 0, 0.5, 0.5], ["B", "4g", 0, 0.3099, 0]], "relaxed_in": "r²SCAN", "starting_structure": "a guess, made by putting other elements into a known structure and scaling its cell"}, "values": {"is_altermagnet": false, "largest_spin_moment_within_a_sphere_μB": 1.79}, "ground_state": {"method": "r²SCAN", "program": "dft", "energy_above_hull_meV_per_atom": 118, "magnetic_order": "antiferromagnetic"}, "notes_on_the_results": {"notes": ["In the calculated order, spins are parallel out to 3.09 Å, and opposed in all of the Mn–Mn pairs at 4.37 Å and in none at 4.57 Å. The real crystal's pattern can be another.", "It isn't an altermagnet, since a translation takes one spin's atoms to the other's, which makes the two spins' bands the same at every k-point. None of the orders that were searched is one.", "The remaining notes are on the crystal's structure and ground state.", "Another structure of this formula, one from Alexandria in space group P4/mbm, lies 71 meV per atom below the crystal."]}}